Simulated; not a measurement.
{"formula": "HfGa7", "space_group": "Fm-3m", "property": "Bader charges", "method": {"name": "r²SCAN, with Bader's analysis of the density", "program": "our DFT code", "known_error": "In our tests on over 100 crystals, our DFT code's and VASP's mean charges of an element differed by 0.01 e in the median, and by about 0.3 e at most, in perchlorates, where our DFT code's match a calculation with all the electrons."}, "notes": ["Sites are numbered by element in the order of the structure's list, and are given only where an element's atoms differ by 0.05 e or more.", "A Bader charge is not an oxidation state: in a salt it's usually smaller, and in an alloy it also counts how the atoms share the space.", "Our own script averages the atoms' charges, and gives any maximum of the density on a bond between two like atoms of a non-metal or metalloid to those atoms.", "Electrons between the atoms, as in an electride, count as an atom's unless the density has a maximum there.", "The values leave out spin–orbit coupling."], "structure": {"cell": {"a": 8.223}, "sites": [["Hf", "4a", 0, 0, 0], ["Ga", "4b", 0.5, 0.5, 0.5], ["Ga", "24d", 0, 0.25, 0.25]], "relaxed_in": "r²SCAN", "starting_structure": "a calculated one from the Alexandria database"}, "values": {"mean_charges_e": {"Hf": 1.33, "Ga": -0.19}, "charges_of_unlike_sites_e": {"Ga1": 0.04, "Ga2": -0.23}, "mean_basin_volumes_Å3": {"Hf": 15.4, "Ga": 17.7}}, "ground_state": {"method": "r²SCAN", "program": "our DFT code", "energy_above_hull_meV_per_atom": 133, "magnetic_order": "none"}, "run_times": {"this_property": ["Our DFT code, r²SCAN single point with Bader charges (8 atoms, 9×9×9 k-mesh): 11 s on 4 vCPUs (AMD EPYC)."]}}